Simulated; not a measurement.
{"formula": "K2Na3LiI6", "space_group": "C2/m", "property": "electric field gradients and quadrupole couplings", "method": {"name": "r²SCAN+rVV10", "program": "dft", "known_error": "In our tests on 74 crystals, 83 quadrupole couplings of various elements lay typically 10% from the measured ones, and within 25% four times in five, though small ones can be far off."}, "notes": ["The gradients are for atoms at rest. Vzz is the tensor's principal value of largest size. A coupling is the size of eQVzz/h, for the isotope's tabulated quadrupole moment Q (Stone, IAEA, INDC(NDS)-0833, 2021). A site's number counts its element's sites in the structure's order.", "Spin–orbit coupling is left out, which can move the gradients at and beside I. In our tests it moved some heavy elements' by next to nothing, and Bi's in Bi₂Se₃ by over half.", "The remaining notes are on the crystal's structure and ground state.", "The gap of a halide in r²SCAN+rVV10 is typically 25 to 35% too narrow, by our tests.", "With spin–orbit coupling a gap in r²SCAN+rVV10 is usually too narrow, so it needn't be nearer the real one than the gap without."], "values": {"sites": {"K": {"Vzz_1e21_V_per_m2": 0.3, "asymmetry": 0.73, "isotope": "39K", "quadrupole_coupling_size_MHz": 0.436, "highest_NQR_line_MHz": 0.237}, "Na1": {"Vzz_1e21_V_per_m2": -0.49, "asymmetry": 0.23, "isotope": "23Na", "quadrupole_coupling_size_MHz": 1.23, "highest_NQR_line_MHz": 0.619}, "Na2": {"Vzz_1e21_V_per_m2": 0.185, "asymmetry": 0.63, "isotope": "23Na", "quadrupole_coupling_size_MHz": 0.466, "highest_NQR_line_MHz": 0.248}, "Li": {"Vzz_1e21_V_per_m2": 0.016, "asymmetry": 0.26, "isotope": "7Li", "quadrupole_coupling_size_MHz": 0.016, "highest_NQR_line_MHz": 0.008}, "I1": {"Vzz_1e21_V_per_m2": 2.11, "asymmetry": 0.73, "Vzz_axis": "at 19° to its shortest bond (to Na)", "isotope": "127I", "quadrupole_coupling_size_MHz": 35.1, "highest_NQR_line_MHz": 9.71}, "I2": {"Vzz_1e21_V_per_m2": 5.47, "asymmetry": 0.03, "Vzz_axis": "along its bonds to Li and Na", "isotope": "127I", "quadrupole_coupling_size_MHz": 91.0, "highest_NQR_line_MHz": 27.3}, "I3": {"Vzz_1e21_V_per_m2": -6.65, "asymmetry": 0.06, "Vzz_axis": "along its bonds to K and Na", "isotope": "127I", "quadrupole_coupling_size_MHz": 111, "highest_NQR_line_MHz": 33.1}}}, "structure": {"cell": {"a": 20.194, "b": 4.604, "c": 9.347, "beta": 103.29}, "sites": [["K", "4i", 0.334, 0, 0.167], ["Na", "2a", 0, 0, 0], ["Na", "4i", 0.3323, 0, 0.6604], ["Li", "2c", 0, 0, 0.5], ["I", "4i", 0.16, 0, 0.0998], ["I", "4i", 0.163, 0, 0.5665], ["I", "4i", 0.4949, 0, 0.7319]], "relaxed_in": "r²SCAN+rVV10", "starting_structure": "a calculated one from the Alexandria database"}, "ground_state": {"method": "r²SCAN+rVV10", "program": "dft", "energy_above_hull_meV_per_atom": 29, "magnetic_order": "none"}, "notes_on_the_results": {"notes": ["By Löwdin's projections, I1's p orbital along the axis of Vzz holds 1.90 electrons, and the two across it 1.91 each on average; I2's p orbital along the axis of Vzz holds 1.90 electrons, and the two across it 1.91 each on average; I3's p orbital along the axis of Vzz holds 1.91 electrons, and the two across it 1.90 each on average. These counts move charge from anions to cations, so they compare only between sites with like neighbours, and to about 0.03 electron. In our tests an imbalance of under 0.2 electron followed the gradient poorly."]}, "run_times": {"this_property": ["r²SCAN+rVV10 single point with electric field gradients (12 atoms, 96 k-points): 11 s on 16 vCPUs (Intel Xeon).", "r²SCAN+rVV10 single point (12 atoms, 96 k-points): 16 s on 16 vCPUs (Intel Xeon).", "Together these used 7.2 vCPU-minutes."]}}